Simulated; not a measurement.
{"formula": "La2WO6", "space_group": "P2_12_12_1", "property": "band gap", "method": {"name": "HSE06, without phonons or spin–orbit coupling, but for the values that name the coupling", "program": "dft"}, "notes": ["The change that spin–orbit coupling makes to the gap is from HSE06 made self-consistent with it.", "Coordinates of k are in the reciprocal axes of the conventional cell.", "The remaining notes are on the crystal's structure and ground state.", "A crystal with this formula and space group has been made, but this one began from another, predicted structure, and needn't have the same arrangement of atoms."], "values": {"band_gap_eV": 4.86, "gap_type": "direct", "valence_top_at": "zone-boundary point k = (0, 0.5, 0.5)", "conduction_bottom_at": "zone-boundary point k = (0, 0.5, 0.5)", "least_direct_gap_eV": 4.86, "band_gap_with_spin_orbit_eV": 4.79, "gap_type_with_spin_orbit": "indirect, but nearly direct", "least_direct_gap_with_spin_orbit_eV": 4.8}, "structure": {"cell": {"a": 5.473, "b": 9.418, "c": 10.378}, "sites": [["La", "4a", 0.0276, 0.1051, 0.4583], ["La", "4a", 0.0241, 0.2202, 0.8657], ["W", "4a", 0.0413, 0.4963, 0.3555], ["O", "4a", 0.0647, 0.8527, 0.0211], ["O", "4a", 0.1727, 0.9513, 0.2771], ["O", "4a", 0.1803, 0.6343, 0.2455], ["O", "4a", 0.2041, 0.6359, 0.8245], ["O", "4a", 0.2151, 0.1099, 0.0606], ["O", "4a", 0.2526, 0.5884, 0.4897]], "relaxed_in": "r²SCAN", "starting_structure": "a calculated one from the Alexandria database"}, "ground_state": {"method": "r²SCAN", "program": "dft", "energy_above_hull_meV_per_atom": 0, "band_gap_eV": 3.77, "band_gap_with_spin_orbit_eV": 3.69, "magnetic_order": "none"}, "notes_on_the_results": {"on_the_method": {"known_error": "In our tests on 35 oxides of early transition metals to which it gave over 4 eV, HSE06's gap was always wider than the measured one, mostly an edge of absorption, by 1.0 eV on average."}}, "run_times": {"this_property": ["HSE06 single point with band energies, 2 runs (36 atoms, 12 k-points): 81 s (bands at 2 k-points) and 2.2 min (bands at 5 k-points) on 16 vCPUs (AMD EPYC).", "HSE06+SOC single point with band energies (36 atoms, 12 k-points, bands at 2 k-points): 20 min on 8 vCPUs (AMD EPYC).", "Together these used 3.7 vCPU-hours."]}}